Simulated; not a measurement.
{"formula": "KYB12", "space_group": "Fm-3m", "property": "electric field gradients and quadrupole couplings", "method": {"name": "r²SCAN", "program": "dft", "known_error": "In our tests on 74 crystals, 83 quadrupole couplings of various elements lay typically 10% from the measured ones, and within 25% four times in five, though small ones can be far off."}, "notes": ["The gradients are for atoms at rest. Vzz is the tensor's principal value of largest size. A coupling is the size of eQVzz/h, for the isotope's tabulated quadrupole moment Q (Stone, IAEA, INDC(NDS)-0833, 2021)."], "caution": "The crystal's structure or ground state is in some doubt; see the notes after the results.", "values": {"sites": {"K": {"Vzz_1e21_V_per_m2": 0.0}, "Y": {"Vzz_1e21_V_per_m2": 0.0}, "B": {"Vzz_1e21_V_per_m2": -1.23, "asymmetry": 0.34, "Vzz_axis": "along ⟨100⟩ (towards a neighbouring B)", "isotope": "11B", "quadrupole_coupling_size_MHz": 1.21, "highest_NQR_line_MHz": 0.617}}}, "structure": {"cell": {"a": 8.295}, "sites": [["K", "4a", 0, 0, 0], ["Y", "4b", 0.5, 0.5, 0.5], ["B", "48g", 0.1011, 0.25, 0.25]], "relaxed_in": "r²SCAN", "starting_structure": "a calculated one from the Alexandria database"}, "ground_state": {"method": "r²SCAN", "program": "dft", "energy_above_hull_meV_per_atom": 0, "magnetic_order": "none"}, "notes_on_the_results": {"notes": ["By Löwdin's projections, B's p orbital along the axis of Vzz holds 0.94 electrons, and the two across it 0.78 each on average. These counts move charge from anions to cations, so they compare only between sites with like neighbours, and to about 0.03 electron. In our tests an imbalance of under 0.2 electron followed the gradient poorly.", "The remaining notes are on the crystal's structure and ground state.", "The ground state's bands, in r²SCAN, touch or overlap only slightly, and that functional can close a real gap."]}, "run_times": {"this_property": ["r²SCAN single point with electric field gradients, 2 runs (14 atoms): 3 s (9×9×9 k-mesh) and 4 s (11×11×11 k-mesh) on 4 vCPUs (AMD EPYC).", "r²SCAN single point (14 atoms, 9×9×9 k-mesh): 4 s on 4 vCPUs (AMD EPYC).", "Together these used 44 vCPU-seconds."]}}